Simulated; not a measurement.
{"formula": "InPO4", "space_group": "C222_1", "property": "orbital make-up of the electronic states", "method": {"name": "r²SCAN, with Löwdin's projections of the states", "program": "our DFT code", "known_error": "In our tests on 61 crystals, our DFT code and VASP agreed within 0.05 eV on a centre and 1 point on a share nine times in ten, but another choice of orbitals often changes a share by 10 to 60% of itself, and typically moves a centre by 0.1 eV, or by 0.3 for an early metal's d and 0.7 for a metal's p."}, "notes": ["Our DFT code projects the states on free atoms' orbitals, made orthogonal by Löwdin's method, and our own script averages over energy, so counts and shares are approximate.", "A shell's centre is the mean energy of the middle 80% of its filled states, over all its element's atoms, and its marks are the means around their 10% and 90% points. Its count includes its share of the bonds, so a formally empty shell has one too.", "What a shell has below the lowest energy that is counted, as in the 2s bands of N, O and F, is left out, so its count can be short.", "Energies are from the valence-band top, and states are counted down to −12 eV, or −17 for In 5s. A shell may have gaps between its marks, so its centre is a mean and needn't be a level. Weight in a distant band can pull a mark far out, and the centre too.", "The shares of the highest filled and the lowest empty state are means over any states that are degenerate with them. Those within 0.3 eV can differ, since a flatter band nearby can outweigh that state.", "The rest of the states lies in shells that aren't named, such as most elements' outer s, or in no orbital, as between the atoms.", "These states are calculated without spin–orbit coupling, which would split In 5p.", "The remaining notes are on the crystal's structure and ground state.", "The gap in r²SCAN is typically 20 to 30% too narrow, by our tests."], "caution": "The crystal's structure or ground state is in some doubt; see the notes after the results.", "values": {"filled_shells": {"In 5s": {"electrons_per_atom": 0.5, "centre_eV": -5.54, "lower_mark_eV": -7.7, "upper_mark_eV": -2.5}, "In 5p": {"electrons_per_atom": 0.7, "centre_eV": -3.85, "lower_mark_eV": -6.6, "upper_mark_eV": -1.5}, "P 3p": {"electrons_per_atom": 1.0, "centre_eV": -4.67, "lower_mark_eV": -5.9, "upper_mark_eV": -2.6}, "O 2p": {"electrons_per_atom": 4.9, "centre_eV": -2.42, "lower_mark_eV": -5.8, "upper_mark_eV": -0.3}}, "shares_within_0.3_eV_of_the_valence_band_top_percent": {"O 2p": 98, "the rest": 2}, "shares_within_0.3_eV_of_the_conduction_band_bottom_percent": {"In 5s": 59, "O 2p": 15, "In 5p": 3, "the rest": 23}, "shares_of_the_highest_filled_state_percent": {"O 2p": 98, "In 5p": 1, "the rest": 1}, "shares_of_the_lowest_empty_state_percent": {"In 5s": 62, "O 2p": 13, "the rest": 25}}, "structure": {"cell": {"a": 5.564, "b": 7.625, "c": 7.607}, "sites": [["In", "4b", 0, 0.1984, 0.25], ["P", "4a", 0.3915, 0, 0], ["O", "8c", -0.0474, 0.3337, 0.4826], ["O", "8c", 0.2386, 0.0064, 0.169]], "relaxed_in": "r²SCAN", "starting_structure": "a calculated one from the Alexandria database"}, "ground_state": {"method": "r²SCAN", "program": "our DFT code", "energy_above_hull_meV_per_atom": 113, "magnetic_order": "none"}, "notes_on_the_results": {"notes": ["The remaining notes are on the crystal's structure and ground state.", "The crystal's relaxation moved far from the starting structure.", "The crystal lies 113 meV per atom above another structure of this formula, a measured one (COD 2310636) in space group Cmcm."]}, "run_times": {"this_property": ["Our DFT code, r²SCAN single point with density of states (12 atoms, 144 k-points, 1,352-point k-mesh for the density of states): 17 s on 16 vCPUs (AMD EPYC)."]}}